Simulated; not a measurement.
{"formula": "W", "space_group": "Im-3m", "property": "the bulk modulus, at the volume where the RPA's energy is least", "method": {"name": "the RPA on the bulk modulus, starting from the crystal as relaxed in r²SCAN", "program": "VASP 6.6.1; our DFT code", "by_quantity": ["bulk modulus: RPA"], "in_general": "Exact exchange plus correlation in the random-phase approximation (RPA), on r²SCAN's orbitals, at five volumes, without vibrations. The ground state's own method gives the curve's shape. Against measurements listed by Goldzak et al. (2022) and Levämäki et al. (2014), it missed on average by 2% for seven simple insulators, 4% for ten nonmagnetic transition metals and 7% for five soft metals. r²SCAN missed by 3, 8 and 6%. VASP gives the exchange and correlation energies, or our DFT code for a soft metal, and in a check the other repeats them. Our own scripts choose the cells, combine and extrapolate the runs, and fit the curve.", "caveats": ["VASP freezes the 4f shell of W, which can tilt the RPA's energy with the volume. In our tests at two volumes 15% apart, VASP favoured the smaller more than a second program, our DFT code, did, by 25 meV per atom in HfO₂, 11 in KTaO₃ and 15 in WO₃.", "The error allows for that.", "The error is judged from the energies' scatter and their changes with the settings, and from the error of the volume, on which a modulus depends steeply. It leaves out the RPA's own error."]}, "notes": ["VASP calculated the energy by the RPA, with exact exchange, on r²SCAN's orbitals, at 13.03, 14.40, 15.91, 17.58 and 19.43 Å³ per atom.", "VASP freezes the 4f shell of W, which can tilt the RPA's energy with the volume. In our tests at two volumes 15% apart, VASP favoured the smaller more than a second program, our DFT code, did, by 25 meV per atom in HfO₂, 11 in KTaO₃ and 15 in WO₃. The error allows for that.", "The error is judged from the energies' scatter and their changes with the settings, and from the error of the volume, on which a modulus depends steeply. It leaves out the RPA's own error. The calculations went as far as 512 k-points."], "structure": {"cell": {"a": 3.169}, "sites": [["W", "2a", 0, 0, 0]], "relaxed_in": "r²SCAN", "starting_structure": "a measured one from the Crystallography Open Database"}, "values": {"bulk_modulus_by_the_RPA_in_GPa": 329}, "notes_on_the_results": {"notes": ["Bulk modulus by the RPA: 329 ± 19 GPa, at zero pressure and without vibrations. That is at 15.83 Å³ per atom, where its energy is least.", "From the same cells r²SCAN gives 319 GPa, at its own 15.91 Å³ per atom. The two methods' own moduli differ by no more than the error, so this doesn't settle which is the larger.", "At those volumes the RPA's energy lies 708, 152, 0, 173 and 587 meV per atom above the lowest of them, and r²SCAN's figures are 727, 170, 0, 148 and 550.", "r²SCAN's curve is scaled and tilted to fit the RPA's energies, which scatter about it by 6.0 meV per atom. The symmetry is kept, so nothing here tests whether the crystal is stable."], "on_the_method": {"uncertainty_of_the_calculation": {"bulk modulus": "19 GPa"}}}, "run_times": {"this_calculation": ["Our DFT code, r²SCAN relaxation in a fixed cell, 5 runs (1 atom, 24×24×24 k-mesh, 1 step): 3 to 6 s each on 4 vCPUs (AMD EPYC), summing to 21 s."]}}